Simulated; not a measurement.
{"subject": "Diffusion of one Mo adatom on one layer of pseudomorphic Cu on Rh(111)", "series": ["Adatoms on one layer of pseudomorphic Cu on Rh(111), in which the adatom changes", "Mo adatoms on Rh(111), with a pseudomorphic cap beneath them, in which the cap changes"], "substrate": "The cell has Cu₁₆Rh₄₈ and one adatom, in 10.69 × 10.69 Å at 60°, and is 22.1 Å high. It was cut from the fcc crystal (a = 3.780 Å in PBEsol), with close-packed rows along x, and its lowest 32 atoms are held. The added element's arrangement is a chosen model, begun on the sites that continue the metal's own stacking, and wasn't compared with others, such as mixed, clustered or misfitted ones. The clean slab was relaxed in each semilocal method, also from one random shake, which found nothing lower by over 0.02 eV. No other reconstruction was tried, whatever the real face does.", "method": {"PBEsol": "Plane-wave PAW in the DFT code, with a cutoff of 420 eV (the middle of a smooth one), 3 × 3 k-points centred on Γ, Gaussian smearing of 0.15 eV extrapolated to zero, and a dipole correction. Spin is collinear, with a free moment. Each site and saddle is converged to 0.03 eV/Å on DFT's own forces, and each saddle's DFT curvature along its path is negative or nearly zero, unless a doubt says otherwise. Forces had an SCF tolerance of 1e-6 eV an atom, which is looser than the default. Each energy had the default, and the program's search for lower electronic states. In a magnetic slab that search keeps the order of the slab's moments.", "r²SCAN+rVV10": "Converged in the same way at its own lattice constant (+0.2%), with a cutoff of 450 eV. PBEsol's points didn't give its barriers, so it had a search of its own, from those paths.", "RPBE": "Converged in the same way at its own lattice constant (+1.9%), with a cutoff of 420 eV. Its points began at PBEsol's, and it had no search of its own for other sites or paths.", "search": "The learned potential PET-MAD-S v1.6.0, corrected to this case's 24 PBEsol points, proposed the structures. From 6 unlike places it found 2 sites and traced 2 paths between sites, and 1 exchange with one surface atom, of which DFT followed the lowest if it came within about 0.6 eV of the hops. Every energy here is DFT's, but which sites a saddle joins, and the stability of each point in other directions, rest on that corrected potential.", "left_out": "The energies have no zero-point or thermal part, and no spin–orbit coupling. The cell is neutral, and the surface has no defects but those named."}, "known_errors": ["No measurement on a strained, capped, alloyed or partly covered metal was compared. Against 87 measured barriers on flat faces, mostly of metals, r²SCAN+rVV10's median error is 26% (0.08 eV), more often too high than too low, which misses our mark of 20%. Between cases that share an adatom or a substrate and differ by over 0.1 eV, it has the right order in 169 of 186 pairs, with a mean error of 47% of the mean difference. The measurements have errors too, and those of different laboratories sometimes differ severalfold. On the 67 that all three have, the median errors are 25% in r²SCAN+rVV10, 26% in PBEsol and 19% in RPBE.", "Against 26 measured adsorption energies of metal atoms, nearly all on metals, r²SCAN+rVV10's median error is 26% (0.53 eV; always guessing the measured median gives 15%), and it binds too strongly in 21. That misses our mark of 10%.", "A harder search from other starts, begun on another potential, was made for 24 random cases of this sort. It changed none of 31 barriers by over 0.03 eV, and 2 more had a value in only one of the searches. Rearranged structures are only met by chance, and it met one over 0.1 eV below the usual search's lowest in 1 of those cases. In one its lowest site was 1.6 eV (20%) higher.", "In 15 random cases on flat metals, two more layers with a finer k-mesh and more vacuum changed barriers by a mean of 0.01 eV (2% of their mean size) and at most 0.03 eV, and adsorption energies by a mean of 0.04 eV (1% or less of their mean size) and at most 0.14 eV. In 1 case the larger cell gave no barrier. In one more the two cells' lowest sites were unlike structures, 2.8 eV apart.", "In 11 random cases on flat metals, a wider cell changed barriers by a mean of 0.01 eV (3% of their mean size) and at most 0.07 eV, and adsorption energies by a mean of 0.04 eV (1% of their mean size) and at most 0.11 eV. In one more the two cells' lowest sites were unlike structures, 1.1 eV apart."], "meanings": "An adsorption energy is from the clean slab and the free atom, and is negative where the atom binds. A barrier for hopping is the highest saddle on the lowest route that was found from the adatom's lowest site to a copy of it, less that site's energy. A structure counts as rearranged, and not as a site, if an atom of the slab has left its place, or if the adatom lies over 2 Å below where it would touch the slab from above (by covalent radii). In an exchange the adatom takes a surface atom's place, and that atom becomes the adatom. Its barrier also counts from the lowest site.", "doubts": ["Some of these results are doubtful; see the notes after them."], "energies_eV": {"barrier for hopping, in the easiest direction": {"PBEsol": 1.209, "r²SCAN+rVV10": 0.605, "RPBE": 0.601}, "barrier for exchange with a surface atom": {"PBEsol": 0.088, "r²SCAN+rVV10": 0.112, "RPBE": 0.009}, "adsorption energy": {"PBEsol": -4.322, "r²SCAN+rVV10": -3.295, "RPBE": -2.754}, "energy after an exchange, from the adatom's lowest site": {"PBEsol": -1.478}, "adsorption energy in the rearranged structure": {"PBEsol": -5.8}}, "agreement_between_methods": ["The barrier for hopping spans 0.608 eV among these 3 methods, or 76% of their mean size.", "The adsorption energy spans 1.568 eV among these 3 methods, or 45% of their mean size.", "Of the easiest hop and exchange, exchange is lower in PBEsol, r²SCAN+rVV10 and RPBE.", "They agree on the sign of each energy that more than one of them gives."], "routes_in_PBEsol": {"barrier for hopping, in the easiest direction": "Routes of this height span the whole plane. On the corrected potential one of them has 2 moves, of 2.3 and 2.3 Å, and advances by (-2.7, 0.0) Å.", "barrier for exchange with a surface atom": "On the corrected potential the Cu atom that is pushed out ends 2.8 Å from where the adatom was."}, "sites_and_saddles_in_PBEsol": {"lowest site": {"nearest_neighbours_A": "1 Rh at 2.21, 3 Cu at 2.32", "height_over_the_clean_slab's_outermost_atom_A": 0.08, "most_displaced_atom_of_the_slab": "Cu, by 0.80 Å", "adatom's_Bader_charge_e": 0.7, "adatom's_Hirshfeld_moment_muB": 0.0, "change_in_the_work_function_eV": 0.11, "atoms_around_the_adatom_A": "Mo 0.00 0.00 0.00; Rh 0.00 0.00 -2.21; Cu 2.01 1.16 0.09; Cu 0.00 -2.32 0.09; Cu -2.01 1.16 0.09; Cu 2.50 -1.45 -0.02; Cu 0.00 2.89 -0.02; Cu -2.51 -1.45 -0.02; Rh 2.67 0.00 -2.15; Rh 1.33 2.32 -2.15; Rh 1.34 -2.32 -2.15; Rh -1.34 2.32 -2.14; Rh -1.34 -2.32 -2.15; Rh -2.68 0.00 -2.14"}, "saddle of the hop": {"energy_over_the_lowest_site_eV": 1.209, "place": "a bridge", "nearest_neighbours_A": "2 Cu at 2.40, 2 Cu at 2.74", "height_over_the_clean_slab's_outermost_atom_A": 1.76, "most_displaced_atom_of_the_slab": "Cu, by 0.26 Å", "adatom's_Bader_charge_e": 0.39, "adatom's_Hirshfeld_moment_muB": 3.29, "cell's_moment_muB": 3.03, "change_in_the_work_function_eV": -0.55, "adatom's_rough_share_of_the_motion_along_the_path": 0.81, "atoms_around_the_adatom_A": "Mo 0.00 0.00 0.00; Cu 0.84 1.35 -1.79; Cu -0.75 -1.41 -1.79; Cu -1.87 1.08 -1.68; Cu 1.87 -1.08 -1.68; Rh -0.64 0.37 -3.83; Cu -0.64 3.47 -1.74; Cu -3.33 -1.18 -1.74; Cu 3.38 1.14 -1.74; Cu 0.70 -3.50 -1.74"}, "saddle of the exchange": {"energy_over_the_lowest_site_eV": 0.088, "nearest_neighbours_A": "1 Rh at 2.20, 1 Cu at 2.33, 2 Cu at 2.35", "height_over_the_clean_slab's_outermost_atom_A": 0.03, "most_displaced_atom_of_the_slab": "Cu, by 1.09 Å, with its neighbours 2 Cu at 2.28, 1 Mo at 2.33 Å", "adatom's_Bader_charge_e": 0.7, "adatom's_Hirshfeld_moment_muB": 0.0, "change_in_the_work_function_eV": 0.11, "adatom's_rough_share_of_the_motion_along_the_path": 0.11, "atoms_around_the_adatom_A": "Mo 0.00 0.00 0.00; Rh 0.00 0.14 -2.20; Cu 0.00 -2.23 0.68; Cu 1.96 1.28 0.14; Cu -1.96 1.28 0.14; Cu 2.47 -1.32 0.05; Cu -2.47 -1.32 0.05; Cu 0.00 3.02 0.02; Rh 1.32 -2.18 -2.08; Rh -1.32 -2.18 -2.08; Rh 2.67 0.13 -2.09; Rh -2.67 0.13 -2.09; Rh 1.34 2.46 -2.10; Rh -1.34 2.46 -2.10; Cu 1.49 -3.79 -0.04; Cu -1.49 -3.79 -0.04"}, "end of the exchange": {"energy_over_the_lowest_site_eV": -1.478, "nearest_neighbours_A": "1 Rh at 2.46, 2 Rh at 2.49, 1 Cu at 2.51, 2 Cu at 2.70, 2 Cu at 2.71, 2 Cu at 2.77", "height_over_the_clean_slab's_outermost_atom_A": -0.07, "most_displaced_atom_of_the_slab": "Cu, by 2.47 Å, with its neighbours 2 Cu at 2.35, 1 Mo at 2.51 Å", "place": "in the place of the atom that it pushed out", "adatom's_Bader_charge_e": 0.71, "adatom's_Hirshfeld_moment_muB": 0.0, "change_in_the_work_function_eV": -0.21, "atoms_around_the_adatom_A": "Mo 0.00 0.00 0.00; Rh 1.34 -0.77 -1.92; Rh -1.35 -0.78 -1.94; Rh 0.00 1.56 -1.94; Cu 1.48 -0.85 1.84; Cu -1.35 2.33 0.11; Cu -2.70 0.01 0.11; Cu -1.35 -2.34 0.12; Cu 1.35 2.34 0.12; Cu 1.32 -2.44 0.11; Cu 2.77 0.08 0.11; Rh -2.68 1.55 -1.99; Rh -0.01 -3.09 -1.99; Rh 2.68 1.55 -1.99"}, "other site 1": {"energy_over_the_lowest_site_eV": 1.195, "place": "an fcc hollow (above no atom of the second layer)", "nearest_neighbours_A": "2 Cu at 2.45, 1 Cu at 2.46", "height_over_the_clean_slab's_outermost_atom_A": 1.8, "most_displaced_atom_of_the_slab": "Cu, by 0.13 Å", "adatom's_Bader_charge_e": 0.39, "adatom's_Hirshfeld_moment_muB": 3.38, "cell's_moment_muB": 3.0, "change_in_the_work_function_eV": -0.57, "atoms_around_the_adatom_A": "Mo 0.00 0.00 0.00; Cu 0.00 1.67 -1.80; Cu -1.45 -0.84 -1.80; Cu 1.45 -0.84 -1.80; Cu -2.61 1.51 -1.76; Cu 2.62 1.51 -1.76; Cu 0.00 -3.02 -1.76; Rh -1.33 0.77 -3.88; Rh 1.33 0.77 -3.88; Rh 0.00 -1.54 -3.88"}}, "in_the_other_searches": {"r²SCAN+rVV10": {"lowest site": {"nearest_neighbours_A": "1 Rh at 2.20, 3 Cu at 2.33", "size_of_the_adatom's_moment_muB": 0.03}, "saddle of the easiest hop": {"place": "an hcp hollow (above an atom of the second layer)", "nearest_neighbours_A": "3 Cu at 2.43", "size_of_the_adatom's_moment_muB": 3.4}}}, "clean_surface": {"work_function_eV": {"PBEsol": 4.86, "r²SCAN+rVV10": 4.84, "RPBE": 4.52}, "top_layer's_d_band_centre_from_the_Fermi_level_eV": {"PBEsol": {"Cu": -2.11}}, "largest_Hirshfeld_moment_of_an_atom_muB": {"PBEsol": 0.0, "r²SCAN+rVV10": 0.43, "RPBE": 0.0}}, "free_atom": {"moment_muB": {"PBEsol": 6.0, "r²SCAN+rVV10": 6.0, "RPBE": 6.0}}, "notes_on_the_results": {"doubts": ["The search met a structure in which the atom has gone beneath the surface, or displaced or reacted with its atoms, and which is 1.48 eV lower in PBEsol and 1.37 eV lower in r²SCAN+rVV10. So any barriers are those of a metastable adatom. In PBEsol that structure is the exchange's end.", "In PBEsol and r²SCAN+rVV10 a path between sites that is lower than the hop leads down into a rearranged structure, on the corrected potential. It wasn't counted as a hop, so the atom may well sink or react before it hops, and no rates are given.", "The separate search in r²SCAN+rVV10 gave a lower barrier for hopping in the easiest direction. Its saddle isn't quite PBEsol's, so the difference may be a missed path's, and not the functional's.", "At the lowest site the atom lies at least partly within the top layer, so it is no ordinary adatom, and a hop's barrier includes its climb out.", "For the saddle of the exchange and end of the exchange, the program warned in r²SCAN+rVV10 that it couldn't confirm the electronic state as the lowest.", "The clean slab is magnetic in r²SCAN+rVV10 (up to 0.43 μB on an atom), but not in PBEsol and RPBE. That magnetism may be an error of the functional, which its values then carry."]}, "run_times": ["r²SCAN+rVV10 relaxation of a bulk metal in the DFT code (1 atoms): 9 s on 8 vCPUs (AMD EPYC).", "r²SCAN+rVV10 relaxation of a clean slab (64 atoms): 2,117 s on 16 vCPUs (AMD EPYC).", "PBEsol relaxation of a bulk metal in the DFT code (1 atoms): 8 s on 8 vCPUs (AMD EPYC).", "PBEsol relaxation of a clean slab, 2 runs (64 atoms): 43 to 260 s each on 16 vCPUs (AMD EPYC).", "search for sites and paths on the learned potential PET-MAD-S v1.6.0 (65 atoms): 171 s on 8 vCPUs (AMD EPYC).", "PBEsol single points that steer the search in the DFT code, 5 runs (65 atoms): 103 to 442 s each on 16 vCPUs (AMD EPYC, AMD EPYC 9755, Intel Xeon).", "search for sites and paths on the learned potential PET-MAD-S v1.6.0, corrected to the DFT points so far, 3 runs (65 atoms): 297 to 619 s each on 8 vCPUs (AMD EPYC).", "PBEsol points that settle a minimum, and its search for lower states, in the DFT code, 3 runs (65 atoms): 379 to 531 s each on 16 vCPUs (Intel Xeon).", "PBEsol points that settle a saddle, and its search for lower states, in the DFT code, 2 runs (65 atoms): 418 to 421 s each on 16 vCPUs (AMD EPYC).", "PBEsol single point of a clean slab, with the search for lower states, in the DFT code (64 atoms): 245 s on 16 vCPUs (AMD EPYC).", "PBEsol states of a free atom in the DFT code (1 atoms): 10 s on 8 vCPUs (AMD EPYC).", "PBEsol single points for the adatom's vibrations in the DFT code, 2 runs (65 atoms): 318 to 382 s each on 16 vCPUs (AMD EPYC, Intel Xeon Platinum 8488C).", "r²SCAN+rVV10 single point of a clean slab, with the search for lower states, in the DFT code (64 atoms): 456 s on 16 vCPUs (AMD EPYC).", "r²SCAN+rVV10 states of a free atom in the DFT code (1 atoms): 25 s on 8 vCPUs (AMD EPYC).", "r²SCAN+rVV10 points that settle a minimum, and its search for lower states, in the DFT code, 3 runs (65 atoms): 692 to 1,603 s each on 16 vCPUs (AMD EPYC, Intel Xeon).", "r²SCAN+rVV10 points that settle a saddle, and its search for lower states, in the DFT code, 4 runs (65 atoms): 561 to 886 s each on 16 vCPUs (AMD EPYC).", "search for sites and paths on the learned potential PET-OMat-S v1.0.0, corrected to the DFT points so far, 4 runs (65 atoms): 134 to 316 s each on 8 vCPUs (AMD EPYC).", "r²SCAN+rVV10 single points that steer the search in the DFT code, 3 runs (65 atoms): 368 to 529 s each on 16 vCPUs (AMD EPYC).", "RPBE relaxation of a bulk metal in the DFT code (1 atoms): 8 s on 8 vCPUs (AMD EPYC).", "RPBE relaxation of a clean slab, 2 runs (64 atoms): 54 to 411 s each on 16 vCPUs (AMD EPYC).", "RPBE single point of a clean slab, with the search for lower states, in the DFT code (64 atoms): 342 s on 16 vCPUs (AMD EPYC).", "RPBE states of a free atom in the DFT code (1 atoms): 9 s on 8 vCPUs (AMD EPYC).", "RPBE points that settle a minimum, and its search for lower states, in the DFT code (65 atoms): 955 s on 16 vCPUs (Intel Xeon).", "RPBE points that settle a saddle, and its search for lower states, in the DFT code, 2 runs (65 atoms): 742 to 1,464 s each on 16 vCPUs (AMD EPYC, Intel Xeon)."]}